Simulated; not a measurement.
{"formula": "V2W5Mo", "space_group": "Pbam", "property": "Bader charges", "method": {"name": "r²SCAN, with Bader's analysis of the density", "program": "our DFT code", "known_error": "In our tests on over 100 crystals, our DFT code's and VASP's mean charges of an element differed by 0.01 e in the median, and by about 0.3 e at most, in perchlorates, where our DFT code's match a calculation with all the electrons."}, "notes": ["Sites are numbered by element in the order of the structure's list, and are given only where an element's atoms differ by 0.05 e or more.", "A Bader charge is not an oxidation state: in a salt it's usually smaller, and in an alloy it also counts how the atoms share the space.", "Our own script averages the atoms' charges, and gives any maximum of the density on a bond between two like atoms of a non-metal or metalloid to those atoms.", "Electrons between the atoms, as in an electride, count as an atom's unless the density has a maximum there.", "The values leave out spin–orbit coupling."], "structure": {"cell": {"a": 6.243, "b": 12.472, "c": 3.123}, "sites": [["V", "4g", 0.2492, 0.3753, 0], ["W", "2b", 0, 0, 0.5], ["W", "4g", 0.2495, 0.6248, 0], ["W", "4h", 0.0004, 0.7505, 0.5], ["Mo", "2d", 0, 0.5, 0.5]], "relaxed_in": "r²SCAN", "starting_structure": "a calculated one from the Alexandria database"}, "values": {"mean_charges_e": {"V": 0.83, "W": -0.3, "Mo": -0.16}, "charges_of_unlike_sites_e": {"W1": -0.38, "W2": -0.21, "W3": -0.35}, "mean_basin_volumes_Å3": {"V": 10.3, "W": 17.0, "Mo": 16.1}}, "ground_state": {"method": "r²SCAN", "program": "our DFT code", "energy_above_hull_meV_per_atom": 12, "magnetic_order": "none"}, "run_times": {"this_property": ["Our DFT code, r²SCAN single point with Bader charges (16 atoms, 360 k-points): 69 s on 16 vCPUs (Intel Xeon)."]}}